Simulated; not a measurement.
{"property": "core-level binding energies and their shifts (XPS)", "surface": "hydroxylated α-Al₂O₃(1-102), with 4.1 terminal OH and 4.1 bridging OH per nm²", "species": "SiMe3Cl (chlorotrimethylsilane), after a reaction on the surface. It is split into C3H9Si (bonded to the surface's O) and Cl (bonded to the surface's Al). Within the adsorbate 1 Si–Cl bond opened.", "structure_from": "r²SCAN+rVV10 in our DFT code relaxed it, after a search with a learned potential. That search was for the whole adsorbate and met this product on the way, so other products may lie lower, and the barrier to it wasn't calculated. In that functional it lies at -1.82 eV from the clean slab and the free adsorbate.", "series": ["Core levels of the products of the adsorption of SiMe3Cl on hydroxylated Al₂O₃, changing its form and face", "Core levels of the products of the adsorption of SiMe3Cl on α-Al₂O₃(1-102), changing how the surface is ended"], "slab": "The slab was cut from the bulk crystal, with 3 layers of five planes, of which the lowest is held. Water was split on it, at places that were sought with the learned potential PET-MAD and ranked in r²SCAN+rVV10. Its back has the same ending, which is held too. Here its cell has 29 H, 100 O, 60 Al, Si, 3 C and Cl in all, on 1.22 nm², which makes 0.82 of the added species per nm². The clean face is metastable, as a rearranged form of a slab of 180 atoms lies about 0.3 eV lower in r²SCAN+rVV10.", "definition": "A binding energy is the energy that takes one electron out of that atom's core shell, with the other electrons relaxed and the nuclei held, as in the main line of an X-ray photoelectron spectrum (XPS). It counts from the clean face's vacuum level, with the substrate's own lines held where they are on the clean face, as spectra are aligned in practice. A measured spectrum counts from the sample's Fermi level, and so lies several eV lower, so it's the distances between the lines here, the substrate's included, that compare with one. A shift is this line less the other, so that a positive one is a higher binding energy. Its initial-state part is the change in the depth of the shell's Kohn–Sham level without a hole, and its final-state part is the rest, which is negative where the hole is better screened. Satellites, multiplets and vibrations are left out.", "method": "Plane-wave PAW DFT in VASP 6.6.1, in r²SCAN, HSE06 and PBEsol, all on that one structure, with a cutoff of 450 eV, real-space projectors, Gaussian smearing of 0.05 eV, the Γ point, and the Coulomb kernel cut off across the vacuum. The PAW files are H, O, Al_GW, Si_GW, C and Cl_GW. Each energy is the difference of two self-consistent total energies, with and without the hole (ΔSCF). The hole is spherical and has no spin, and the rest of the core is frozen. The runs have no spin. The electron leaves the slab. Our own classical correction turns the thin slab, with a hole in every cell, into a thick solid with one hole. It treats the hole as a charge in a layered dielectric (after Komsa and Pasquarello, Phys. Rev. Lett. 110, 095505, 2013), whose permittivity is the slab's own answer to a field in r²SCAN. With a hole the bands' fillings are held, with few or no empty bands, so VASP's warnings of too few bands and of their order are expected. The energy is minimised until a step gains under 3 meV, or for at most 16 steps (twice, if those still gain over 30), in PBEsol from the ground state's orbitals, and then in each other functional from the last one's. That aims at the state which grows out of the ground state, though where the hole pulls an empty level down, electrons can drift into it. Charges are Bader's, from critic2, and count the hole's own. They're only a rough guide to a shift, since a hole makes its atom's basin swell, and the border between two atoms of one element moves easily. So a species' gain of Bader electrons overstates what the hole draws from the slab, most of all where its atom is bonded to the surface. A bond here is a distance within about 0.4 Å of the sum of two covalent radii. For H that is 0.3 Å, so a line's fragment may be named without an H that bridges to the surface.", "scale": "The calculation gives only differences, so each functional is made to match one measured line of each element, which no shift depends on: Si 2p3/2 at 107.1 eV in SiH4 gas (our estimate from the 107.3 eV that Ozaki et al., 2016 give for Si 2p, which we take for the doublet's centre); Cl 2p3/2 at 207.39 eV in HCl gas (as given by Beach, 1985); C 1s at 290.84 eV in CH4 gas (as given by Wang and Chong, 2025); Al 2p3/2 at 72.7 eV from the Fermi level in aluminium (as given by Preobrajenski et al., 2021), with HSE06 made to match r²SCAN on AlCl3 gas instead; O 1s at 539.9 eV in H2O gas (as given by Ozaki et al., 2016). ", "known_errors": "Our lab check was on OH, water and small molecules on oxides, half of them on TiO₂. r²SCAN missed 14 measured shifts between two lines of one element in one sample by 0.30 eV on average, or 11% of their mean size (HSE06 by 0.31 eV and PBEsol by 0.29 eV), and by 1.1 at most, and had the right sign in 14 of the 14 of 0.2 eV or more. It missed 4 distances between lines of unlike elements by 0.34 eV on average, or 0.16% (HSE06 by 0.26 eV and PBEsol by 0.53 eV), and by 0.5 at most. That met our own marks. It had no case like this one, with such a species on this sort of substrate, so these values' errors may be larger. The scale of Al is set in a metallic crystal, and carries over to other materials less well. On such scales r²SCAN's binding energies of gases were off from measurements by -0.1 to +0.1 eV for Sn, -1.2 to -0.3 eV for Ti, -1.1 to -0.3 eV for Cr, +0.3 to +0.4 eV for Fe and +0.2 to +0.9 eV for Co (at most 0.3%), and no other element was tested. A distance between such a line and another element's has that error too, and shifts between like compounds should be surer. On the molecules by which we chose the PAW files, r²SCAN's shifts differed on average from those of all-electron PySCF, whose whole core relaxes, by 0.18 eV for Si (7%; 6 molecules; 0.11 eV in the final-state part alone), 0.09 eV for Cl (3%; 7 molecules; 0.03 eV in the final-state part alone), 0.05 eV for C (1%; 10 molecules; 0.03 eV in the final-state part alone), 0.15 eV for Al (6%; 6 molecules; 0.09 eV in the final-state part alone) and 0.03 eV for O (2%; 8 molecules; 0.05 eV in the final-state part alone). In tests on a few insulators and semiconductors, a line moved by 0.03 eV on average and 0.16 at most with the holes twice as far apart, at the same coverage (21 holes, in PBEsol); by 0.03 eV on average and 0.10 at most with a thicker slab (9 holes, in PBEsol); by 0.01 eV on average and 0.08 at most with a finer k-mesh (15 holes, in PBEsol); by 0.03 eV on average and 0.13 at most with a cutoff of 600 eV and exact projectors (9 holes, in r²SCAN). Between our thin slabs of one compound, the distance of the substrate's own lines from each other varies by up to about 0.4 eV (0.7 in SrTiO₃). No shift of a surface species from a free molecule was checked against measurements, and such a one also has the error of the face's vacuum level. The lines are for this coverage, and include the field of the species in the other cells. In three PBEsol tests outside metals, a quarter of the coverage moved a line by 0.14 to 0.37 eV, or 14 to 27% of the species' change to the vacuum level. A line also depends on its structure: bonds 0.02 Å shorter moved one molecule's Hf 4f by 0.22 eV.", "substrate": {"about": "Its own lines are of a hole on one atom near the clean slab's middle, which is only 6 Å under its outermost atoms, moved by their initial-state shifts to the mean of that element's atoms there.", "binding_energy_eV": {"Al 2p3/2": {"r²SCAN": 78.97, "HSE06": 78.89, "PBEsol": 78.68}, "O 1s": {"r²SCAN": 535.82, "HSE06": 535.76, "PBEsol": 535.87}}, "electronic_permittivity_in_the_slab's_middle_in_r²SCAN": 3.1, "change_of_the_vacuum_level_from_the_clean_face's_in_r²SCAN_eV": -0.19}, "lines": [{"line": "Si 2p3/2", "atom": "Si1", "which_is": "Si in C3H9Si, bonded to 3 C, and to O of the surface", "atoms_like_it_with_itself": 1, "bond_lengths_ang": {"C": [1.85, 1.86, 1.86], "surface O": [1.71]}, "height_over_the_clean_face's_outermost_heavy_atom_ang": 1.5, "binding_energy_eV": {"r²SCAN": 106.32, "HSE06": 106.35, "PBEsol": 106.21}, "shifts": [{"from": "free SiMe3Cl's Si bonded to 3 C and Cl", "eV": {"r²SCAN": -0.6, "HSE06": -0.6, "PBEsol": -0.68}, "initial-state_part_in_r²SCAN_eV": 0.14, "final-state_part_in_r²SCAN_eV": -0.74}], "in_r²SCAN": {"bader_charge_without_and_with_the_hole_e": [2.89, 2.14], "species'_gain_of_bader_electrons_with_the_hole": 0.21, "correction_for_the_hole's_images_already_included_eV": 3.19}}, {"line": "Cl 2p3/2", "atom": "Cl2", "which_is": "Cl, bonded to Al of the surface", "atoms_like_it_with_itself": 1, "bond_lengths_ang": {"surface Al": [2.31]}, "hydrogen_bonds": ["accepted from O, 1.86 Å from the H", "accepted from O, 2.42 Å from the H"], "height_over_the_clean_face's_outermost_heavy_atom_ang": 0.7, "binding_energy_eV": {"r²SCAN": 203.63, "HSE06": 203.59, "PBEsol": 203.65}, "shifts": [{"from": "free SiMe3Cl's Cl bonded to Si", "eV": {"r²SCAN": -1.69, "HSE06": -1.71, "PBEsol": -1.68}, "initial-state_part_in_r²SCAN_eV": -0.58, "final-state_part_in_r²SCAN_eV": -1.11}], "in_r²SCAN": {"bader_charge_without_and_with_the_hole_e": [-0.78, 0.01], "species'_gain_of_bader_electrons_with_the_hole": 0.17, "correction_for_the_hole's_images_already_included_eV": 3.01}}, {"line": "C 1s", "atom": "C3", "which_is": "C in C3H9Si, bonded to 3 H and Si", "atoms_like_it_with_itself": 3, "bond_lengths_ang": {"H": [1.09, 1.09, 1.09], "Si": [1.86]}, "height_over_the_clean_face's_outermost_heavy_atom_ang": 3.0, "binding_energy_eV": {"r²SCAN": 289.47, "HSE06": 289.5, "PBEsol": 289.47}, "shifts": [{"from": "free SiMe3Cl's C bonded to 3 H and Si", "eV": {"r²SCAN": -0.67, "HSE06": -0.67, "PBEsol": -0.73}, "initial-state_part_in_r²SCAN_eV": 0.07, "final-state_part_in_r²SCAN_eV": -0.74}], "in_r²SCAN": {"bader_charge_without_and_with_the_hole_e": [-0.79, -1.43], "species'_gain_of_bader_electrons_with_the_hole": 0.09, "range_of_the_like_atoms'_initial-state_shifts_from_this_one_eV": [-0.13, 0.04], "correction_for_the_hole's_images_already_included_eV": 3.36}}, {"line": "Al 2p3/2", "atom": "Al4", "which_is": "surface Al bonded to 5 O, and to Cl of the species", "atoms_like_it_with_itself": 1, "bond_lengths_ang": {"O": [1.79, 1.9, 1.94, 2.01, 2.03], "species Cl": [2.31]}, "height_over_the_clean_face's_outermost_heavy_atom_ang": -1.6, "binding_energy_eV": {"r²SCAN": 79.21, "HSE06": 79.16, "PBEsol": 78.91}, "shifts": [{"from": "the substrate's own line", "eV": {"r²SCAN": 0.24, "HSE06": 0.26, "PBEsol": 0.23}, "initial-state_part_in_r²SCAN_eV": 0.19, "final-state_part_in_r²SCAN_eV": 0.05}], "in_r²SCAN": {"bader_charge_without_and_with_the_hole_e": [2.5, 2.87], "correction_for_the_hole's_images_already_included_eV": 2.82}}, {"line": "O 1s", "atom": "O5", "which_is": "surface O bonded to H and Al, and to Si of the species", "atoms_like_it_with_itself": 1, "bond_lengths_ang": {"H": [1.01], "Al": [1.9], "species Si": [1.71]}, "hydrogen_bonds": ["accepted from O, 2.25 Å from the H", "donated to Cl, 1.86 Å from the H"], "height_over_the_clean_face's_outermost_heavy_atom_ang": 0.2, "binding_energy_eV": {"r²SCAN": 537.9, "HSE06": 537.85, "PBEsol": 537.81}, "shifts": [{"from": "the substrate's own line", "eV": {"r²SCAN": 2.08, "HSE06": 2.09, "PBEsol": 1.95}, "initial-state_part_in_r²SCAN_eV": 1.71, "final-state_part_in_r²SCAN_eV": 0.37}], "in_r²SCAN": {"bader_charge_without_and_with_the_hole_e": [-1.55, -0.93], "correction_for_the_hole's_images_already_included_eV": 3.03}}], "agreement_of_the_functionals": {"shifts_whose_sign_they_agree_on": 5, "shifts_whose_sign_they_disagree_on": 0, "their_mean_span": "0.07 eV, or 7% of the shifts' mean size"}, "clean_face's_top_atoms'_binding_energies_in_r²SCAN_eV": ["O bonded to H and Al, 0.0 Å deep: 536.35", "Al bonded to 6 O, 1.5 Å deep: 79.19", "O bonded to H and 3 Al, 1.3 Å deep: 537.24", "Al bonded to 5 O, 1.8 Å deep: 79.44", "O bonded to 3 Al, 1.4 Å deep: 534.99", "O bonded to 4 Al, 2.3 Å deep: 535.87", "Al bonded to 6 O, 3.1 Å deep: 79.00", "O bonded to 4 Al, 3.5 Å deep: 535.55", "O bonded to 4 Al, 3.5 Å deep: 536.12"], "structure": {"about": "In Å, with z along the outward normal. The atoms with lines are numbered, and the rest of the species and the slab's nearest atoms follow.", "cell_ang": [[10.798, 0.0, 0.0], [0.674, 11.272, 0.0], [0.0, 0.0, 27.0]], "atoms": ["Si1 0.00 0.00 0.00", "Cl2 -2.86 -2.50 -0.83", "C3 -0.84 -0.74 1.48", "Al4 -3.45 -2.42 -3.07", "O5 -0.51 -0.95 -1.33", "H -0.54 -0.21 2.38", "H -1.93 -0.69 1.40", "H -0.57 -1.79 1.61", "C -0.59 1.73 -0.32", "H -1.66 1.83 -0.51", "H -0.37 2.36 0.55", "H 0.01 2.21 -1.11", "C 1.84 -0.06 0.15", "H 2.30 0.55 -0.64", "H 2.14 0.37 1.12", "H 2.24 -1.07 0.10", "H -1.25 -1.60 -1.07", "O -4.45 -0.94 -2.90", "O -1.89 -1.60 -3.78", "Al -0.07 -1.41 -3.13", "O -4.90 -3.67 -2.78", "O -2.66 -4.13 -3.78", "O -4.23 -2.52 -4.94", "O 1.61 3.72 -1.48", "H -2.27 0.23 -2.11", "O 2.23 1.26 -2.89", "H -4.53 -4.36 -2.13", "H -3.02 -4.91 -0.82", "Al -1.03 2.10 -3.31", "H 2.16 -2.04 -2.13", "O -2.48 0.88 -2.79", "Al -4.44 -4.41 -4.60", "Al -5.28 -1.05 -4.57", "O 3.32 -2.99 -1.52", "O 1.78 -1.38 -2.80", "H 0.38 4.75 -2.10", "O -0.19 -3.24 -2.88", "O -0.22 0.41 -3.77", "H 3.29 -3.55 -0.74", "Al -1.19 -3.29 -4.53"]}, "run_times": ["the ground state of a slab in VASP, in PBEsol and then r²SCAN and then HSE06, with its answer to a field (194 atoms): 1,839 s on 16 vCPUs (Intel Xeon).", "a core hole of a slab in VASP, in PBEsol and then r²SCAN and then HSE06, 5 runs (194 atoms): 908 to 1,260 s each on 16 vCPUs (AMD EPYC, Intel Xeon)."]}